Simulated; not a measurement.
{"formula": "C6H16Cu2F4N2O6P2", "space_group": "P2_1/c", "property": "effective masses", "method": {"name": "r²SCAN+rVV10 without spin–orbit coupling or phonons, as the bare bands' conductivity masses, averaged over each edge's carriers at 300 K", "program": "The DFT code and BoltzTraP2 26.3.1"}, "notes": ["The layers lie in the bc plane.", "A carrier's mass is the harmonic mean over directions.", "The distance to the next band is the least at one k-point, among the states within 0.1 eV of the edge.", "A density-of-states mass is that of one band with both spins which would hold as many carriers.", "The moments are held in their order, which a real crystal may have lost at 300 K. Another order, even of nearly the same energy, can halve or double a heavy mass.", "Values are capped at 50 mₑ. A heavier mass is only rough, and the interpolation's noise can make it far too light.", "Coordinates of k are in the reciprocal axes of the conventional cell.", "The remaining notes are on the crystal's structure and ground state.", "r²SCAN binds monovalent Cu in oxides too weakly against divalent Cu and the metal, by about 0.1 eV for each Cu atom in our test against measurement. So it makes Cu₂O unstable against CuO and Cu, though the real one is stable.", "Without a U, the gap in r²SCAN+rVV10 of a compound with moments on an open d shell can be several times too narrow.", "r²SCAN+rVV10 can choose the wrong magnetic order, or give one to a crystal that really has none."], "caution": "Some of these results are doubtful; see the notes after them.", "values": {"electron_mass_mₑ": 22, "electron_masses_by_direction_mₑ": {"along b": 10, "along c": 25, "normal to the bc plane": "over 50"}, "electron_mass_within_layers_mₑ": 15, "electron_density_of_states_mass_mₑ": 7.7, "effective_density_of_conduction_states_at_300_K_per_cm3": 5.4e+20, "conduction_bottom_at": "zone-boundary point k = (0.5, 0, 0)", "distance_to_the_next_conduction_band_of_its_spin_eV": 0.0, "distance_to_the_conduction_bottom_of_the_other_spin_eV": 3.11, "hole_mass_mₑ": 34, "hole_masses_by_direction_mₑ": {"along c": 14, "along b": "over 50", "normal to the bc plane": "over 50"}, "hole_mass_within_layers_mₑ": 23, "hole_density_of_states_mass_mₑ": 14, "effective_density_of_valence_states_at_300_K_per_cm3": 1.3e+21, "valence_top_at": "zone-boundary point k = (0.5, 0, −0.5)", "distance_to_the_next_valence_band_of_its_spin_eV": 0.0, "distance_to_the_valence_top_of_the_other_spin_eV": 0.13}, "structure": {"cell": {"a": 10.917, "b": 10.616, "c": 6.075, "beta": 101.16}, "sites": [["N", "4e", 0.236, 0.0299, 0.4062], ["H", "4e", 0.1813, 0.5353, 0.8053], ["H", "4e", 0.1953, 0.0473, 0.5428], ["H", "4e", 0.2308, 0.113, 0.313], ["H", "4e", 0.3605, 0.5982, 0.0864], ["H", "4e", 0.3729, 0.6217, 0.687], ["H", "4e", 0.3931, 0.1092, 0.7721], ["H", "4e", 0.4223, 0.0357, 0.1773], ["H", "4e", 0.4359, 0.1749, 0.5326], ["Cu", "4e", 0.0738, 0.1883, 0.8249], ["C", "4e", 0.366, 0.5137, 0.9851], ["C", "4e", 0.426, 0.5471, 0.7867], ["C", "4e", 0.439, 0.088, 0.6317], ["P", "4e", 0.1036, 0.6011, 0.3592], ["O", "4e", 0.0038, 0.6466, 0.1679], ["O", "4e", 0.0717, 0.6123, 0.5908], ["O", "4e", 0.1577, 0.0267, 0.8194], ["F", "4e", 0.1914, 0.2424, 0.1638], ["F", "4e", 0.2191, 0.6922, 0.3661]], "relaxed_in": "r²SCAN+rVV10", "starting_structure": "a measured one from the Crystallography Open Database"}, "ground_state": {"method": "r²SCAN+rVV10", "program": "dft", "energy_above_hull_meV_per_atom": 73, "magnetic_order": "ferromagnetic", "kind_of_order_is_decided_in_this_method": false}, "notes_on_the_results": {"notes": ["Electrons, whose edge lies at the zone-boundary point k = (0.5, 0, 0): 10.4 mₑ along b, 24.9 along c and over 2300 normal to the bc plane, with a harmonic mean of 21.9. Within the layers the mass runs from 10.4 mₑ along b to 24.9 along c, with a harmonic mean of 14.6. Their density-of-states mass, that of one band with both spins which would hold as many carriers as all their valleys do, is 7.75 mₑ. At the edge's own wavevector, the next band of its spin lies 0.08 eV higher. Among the states within 0.1 eV of the edge, that vertical distance falls to zero. The other spin's edge lies about 3.11 eV higher.", "Holes, whose edge lies at the zone-boundary point k = (0.5, 0, −0.5): 13.5 mₑ along c, 72 along b and 5500 normal to the bc plane, with a harmonic mean of 34.1. Within the layers the mass runs from 13.5 mₑ along c to 72 along b, with a harmonic mean of 22.8, or 21.3 with the heavier counted as 50. Their density-of-states mass, that of one band with both spins which would hold as many carriers as all their valleys do, is 14.0 mₑ. Two bands of one spin meet at the edge, to within 5 meV. The other spin's edge lies about 0.13 eV lower.", "HSE06 puts the valence top near k = (0.33, 0, 0.17), so the holes' masses may differ from these.", "The gap of these bands, 1.94 eV, is well under HSE06's, 4.62, but HSE06 can overstate the gaps of such compounds, so either may be the nearer.", "The remaining notes are on the crystal's structure and ground state.", "The magnetic order is undecided, since the lowest states are too close to rank with confidence."], "on_the_method": {"known_error": "We have no test on magnets or on bands as narrow as its electrons' and holes', whose masses depend strongly on the functional, and whose real carriers often hop as small polarons."}}, "run_times": {"this_property": ["r²SCAN+rVV10 single point with band energies, 8 runs (76 atoms, 72 k-points, spin-polarised): from 45 s (bands at 1 k-point) to 3.4 min (bands at 160 k-points) on 16 vCPUs (AMD EPYC), summing to 20 min.", "BoltzTraP2, band interpolation and Boltzmann transport (76 atoms, 12 bands, 231 irreducible k-points): 4 s on 4 vCPUs (AMD EPYC).", "Together these used 5.2 vCPU-hours."]}}